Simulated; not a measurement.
{"formula": "ZrVO4", "space_group": "Cmmm", "property": "a calculation that gave no result", "of": {"calculation": "magnetocrystalline anisotropy", "settings": {"functional": "r2SCAN", "self-consistent": false}}, "method": {"name": "magnetocrystalline anisotropy, for the crystal as relaxed in r²SCAN+U (U = 1 eV on V)", "program": "dft"}, "notes": ["The remaining notes are on the crystal's structure and ground state.", "r²SCAN+U can choose the wrong magnetic order, or give one to a crystal that really has none.", "A U can give moments to a compound with one d electron that really has none, as it does the metal SrVO₃, and VO₂, whose ions really pair."], "caution": "The crystal's structure or ground state is in some doubt; see the notes after the results.", "structure": {"cell": {"a": 6.51, "b": 6.636, "c": 3.149}, "sites": [["Zr", "2a", 0, 0, 0], ["V", "2c", 0.5, 0, 0.5], ["O", "4h", 0.2104, 0, 0.5], ["O", "4i", 0, 0.3149, 0]], "relaxed_in": "r²SCAN+U (U = 1 eV on V)", "starting_structure": "a calculated one from the Alexandria database"}, "ground_state": {"method": "r²SCAN+U", "program": "dft", "energy_above_hull_meV_per_atom": 100, "magnetic_order": "antiferromagnetic", "kind_of_order_is_decided_in_this_method": false}, "notes_on_the_results": {"notes": ["The anisotropy is not settled, since the spins' response to spin–orbit coupling could not be solved in second variation. Self-consistent runs, which don't need that response, weren't made.", "The remaining notes are on the crystal's structure and ground state.", "Another structure of this formula, one from Alexandria in space group P2/c, lies 94 meV per atom below the crystal.", "The magnetic order is undecided, since the lowest states are too close to rank with confidence.", "The gap depends on the order: in r²SCAN+U and on the same k-points, another state, with a net moment of 1.0 μB per formula unit, has a gap that is 0.12 eV narrower."]}, "run_times": {"this_calculation": ["r²SCAN single point with force-theorem magnetic anisotropy, stopped by an error (24 atoms, 72 k-points, spin-polarised): 27 s on 16 vCPUs (AMD EPYC).", "r²SCAN single point (24 atoms, 72 k-points, spin-polarised): 17 s on 16 vCPUs (AMD EPYC).", "pymatgen, Ewald sums of magnetic dipoles: 1 s on 4 vCPUs (AMD EPYC).", "Together these used 12 vCPU-minutes."]}}